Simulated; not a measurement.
{"formula": "GaTe", "space_group": "C2/m", "property": "relaxed structure and ground state", "method": {"name": "r²SCAN+D4", "program": "dft", "in_general": "The crystal is relaxed with density functional theory in a plane-wave PAW code, using r²SCAN+D4, with spin. That is r²SCAN, a meta-GGA functional, with the D4 correction for dispersion forces. DFT starts from a learned potential's guess (PET-MAD or PET-OMat) where that lies near the starting structure, and from the starting structure too where the guess goes far. A few collinear magnetic orders are tried wherever a moment survives, and the relaxation keeps the starting symmetry unless such an order lowers it. All this is at 0 K, for perfectly ordered crystals, without zero-point energy, spin–orbit coupling or a Hubbard U. D4 adds an attraction between pairs of atoms, whose strength goes by their elements, their numbers of neighbours and their estimated charges, and a term for triples. For many elements the pairs' strength can change abruptly with the number of neighbours, which put steps of up to 40 meV per atom in the energies of their measured crystals as we scaled the cells. Such steps turned up with Be, Na, Mg, K, Ca, Cr, Mn, Fe, Co, Ni, Rb, Sr, Tc, Ru, Pd, In, Sn, Cs, Ba, Eu, Re, Os, Tl and Pb, though seldom with some of them. Smaller ones, of up to about 7 meV per atom, also turned up with some of the other elements, most often Mo and W.", "caveats": ["Spin–orbit coupling, which is left out, may narrow this gap. In our tests on 257 tellurides, pooled over methods from PBE and r²SCAN to hybrids and G₀W₀, it took 0.2 eV off the gap in the median, and up to 0.6."]}, "structure": {"cell": {"a": 17.701, "b": 4.086, "c": 10.586, "beta": 105.65}, "sites": [["Ga", "4i", 0.0628, 0, 0.0826], ["Ga", "4i", 0.2609, 0, 0.6983], ["Ga", "4i", 0.3621, 0, 0.5835], ["Te", "4i", 0.0415, 0, 0.3247], ["Te", "4i", 0.3385, 0, 0.326], ["Te", "4i", 0.3457, 0, 0.9474]], "relaxed_in": "r²SCAN+D4", "starting_structure": "a measured one from the Crystallography Open Database", "before_relaxation": {"space_group": "C2/m", "cell": {"a": 17.404, "b": 4.077, "c": 10.458, "beta": 104.44}, "sites": [["Ga", "4i", 0.0632, 0, 0.0827], ["Ga", "4i", 0.2589, 0, 0.6994], ["Ga", "4i", 0.3626, 0, 0.5809], ["Te", "4i", 0.0403, 0, 0.3274], ["Te", "4i", 0.3417, 0, 0.3223], ["Te", "4i", 0.3434, 0, 0.9487]]}}, "values": {"volume_Å3_per_atom": 30.72, "density_g_per_cm3": 5.33, "formation_energy_eV_per_atom": -0.423, "band_gap_eV": 1.36, "least_direct_gap_eV": 1.38, "magnetic_order": "none"}, "measured": ["Measured at an unlisted temperature: a = 17.404 Å, b = 4.077 Å, c = 10.458 Å and β = 104.44° (Julien-Pouzol et al., Acta Crystallographica B 35, 2848, 1979; COD 2107252). The relaxed volume is 2.6% larger. In the measured cell, the relaxed fractional coordinates put every atom within 0.08 Å of its measured place."], "notes_on_the_results": {"notes": ["Relaxed GaTe: space group C2/m, 12 atoms in the primitive cell, 30.72 Å³ per atom, 5.33 g/cm³", "Neighbours: Ga1 has 1 Ga at 2.43 Å and 3 Te (2 at 2.68 and 1 at 2.69 Å) [GaTe₃, with angles of 99 and 111°]. Ga2 has 1 Ga at 2.42 Å and 3 Te at 2.66 Å [GaTe₃, with angles of 100 and 106°]. Ga3 has 1 Ga at 2.42 Å and 3 Te (1 at 2.64 and 2 at 2.67 Å) [GaTe₃, with angles of 100 and 106°]. Te1 has 3 Ga (2 at 2.67 and 1 at 2.69 Å). Te2 has 3 Ga (1 at 2.64 and 2 at 2.66 Å). Te3 has 3 Ga (1 at 2.66 and 2 at 2.68 Å).", "The strongest bonds, judged by their lengths, form layers, and the shortest contact between those is Te–Te at 4.04 Å.", "DFT ends in this structure both from the starting structure and from a learned potential's guess.", "Formation energy: −0.423 eV per atom, from α-Ga (space group Cmce) and trigonal Te (space group P3_121).", "Magnetism: no moments survive from a start with parallel spins.", "Band gap (r²SCAN+D4): 1.36 eV, indirect, from the zone-boundary point k = (1, 0, −0.5) to a point near k = (0.96, 0, −0.29). At their nearest, the two edges' k-points lie 0.13 Å⁻¹ apart. The least direct gap is 1.38 eV, at a point near k = (1, 0, −0.37). Spin–orbit coupling, which is left out, may narrow this gap. In our tests on 257 tellurides, pooled over methods from PBE and r²SCAN to hybrids and G₀W₀, it took 0.2 eV off the gap in the median, and up to 0.6. Here k is in the reciprocal axes of the conventional cell."]}, "run_times": {"this_calculation": ["r²SCAN+D4 single point, 2 runs (12 atoms, 36 k-points, spin-polarised): 39 s to 2.0 min each on 4 vCPUs (Intel Xeon).", "r²SCAN+D4 relaxation, 2 runs (12 atoms): 29 s (120 k-points, 4 steps) and 94 s (36 k-points, 9 steps) on 16 vCPUs (Intel Xeon).", "r²SCAN+D4 relaxation, 2 runs (12 atoms, 25 k-points): 80 s (4 steps) and 90 s (5 steps) on 4 vCPUs (Intel Xeon).", "r²SCAN+D4 single point with band energies (12 atoms, 36 k-points, bands at 63 k-points): 23 s on 16 vCPUs (Intel Xeon).", "r²SCAN+D4 single point with band energies, 3 runs (12 atoms, 36 k-points): from 18 s (bands at 11 k-points) to 48 s (bands at 18 k-points) on 4 vCPUs (Intel Xeon), summing to 86 s.", "Together these used 67 vCPU-minutes."]}}